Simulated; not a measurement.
{"formula": "TiMnIrSi", "space_group": "F-43m", "property": "dielectric response", "method": {"name": "r²SCAN perturbation theory, at 0 K", "program": "dft", "known_error": "In our tests against measurements, in r²SCAN, electronic permittivities over 5, in transition metals' compounds, were typically 16% too high (12 crystals), and static ones over 40 were from 6 to 130% too high, the largest worst (8, mostly measured at room temperature)."}, "notes": ["In our tests on crystals that have gaps under 1.5 eV and no Pb or Bi, the electronic permittivity was up to 40% off.", "The indices and the reflectance, at normal incidence, hold well below the gap and above the vibrations, and the polarisability is by Clausius and Mossotti's relation.", "The listed frequencies are harmonic, at Γ and transverse, with each degenerate set given once. Stability away from Γ wasn't calculated.", "The static permittivity is for a cell that keeps its shape, so it leaves out any part from a piezoelectric strain.", "The values leave out spin–orbit coupling.", "The remaining notes are on the crystal's structure and ground state.", "In an intermetallic compound, boride, carbide or silicide of a transition metal, the gap in r²SCAN can be too wide as well as too narrow."], "caution": "Some of these results are doubtful; see the notes after them.", "values": {"static_permittivity": 49.4, "electronic_permittivity": 23.9, "ionic_permittivity": 25.5, "refractive_index": 4.89, "principal_refractive_indices": [4.887, 4.887, 4.887], "birefringence": 0.0, "reflectance_below_the_gap": 0.436, "electronic_polarisability_Å3_per_formula_unit": 10.7, "static_permittivity_tensor": [[49.4, 0, 0], [0, 49.4, 0], [0, 0, 49.4]], "electronic_permittivity_tensor": [[23.9, 0, 0], [0, 23.9, 0], [0, 0, 23.9]], "born_charges_e": [{"site": "Ti", "mean": 5.66}, {"site": "Mn", "mean": -5.39}, {"site": "Ir", "mean": -4.8}, {"site": "Si", "mean": 4.53}], "infrared_active_frequencies_cm-1": [249, 287, 313], "permittivity_that_each_adds": [6.52, 18.1, 0.91], "other_optical_frequencies_cm-1": [], "highest_polar_longitudinal_frequency_cm-1": 404}, "structure": {"cell": {"a": 5.88}, "sites": [["Ti", "4a", 0, 0, 0], ["Mn", "4c", 0.25, 0.25, 0.25], ["Ir", "4d", 0.75, 0.75, 0.75], ["Si", "4b", 0.5, 0.5, 0.5]], "relaxed_in": "r²SCAN", "starting_structure": "a calculated one from the Open Quantum Materials Database"}, "ground_state": {"method": "r²SCAN", "program": "dft", "energy_above_hull_meV_per_atom": 80, "magnetic_order": "none"}, "notes_on_the_results": {"notes": ["The k-mesh may be coarse for the vibrations. It wasn't refined further, since a small error in their forces would change the static permittivity by under 4%.", "The least direct gap is only 0.77 eV in r²SCAN, whose gaps are usually too narrow, so the electronic permittivity and the figures that grow with it may be too large. In our tests r²SCAN's ε∞ was 7% above measurement in GaAs, but 29% in Cu₂O, whose band edge has d states.", "Of the 25.5 that the ions add to the mean permittivity, 18.1 comes from the vibration at 287 cm⁻¹ (kinetic energy 62% Mn and 31% Ti) and 6.52 from that at 249 cm⁻¹ (40% Ir, 22% Ti, 20% Mn and 18% Si). The polar vibrations' mean frequency, weighted by what each adds and taken over inverse squares, is 276 cm⁻¹.", "The lowest optical vibration's kinetic energy is 40% Ir, 22% Ti, 20% Mn and 18% Si, and the highest one's 66% Si and 32% Ti."]}, "run_times": {"this_property": ["r²SCAN DFPT Γ-point phonons, permittivity and Born charges with their ground state (4 atoms, 9×9×9 k-mesh, further k-points of its own for the field's response): 34 s on 4 vCPUs (AMD EPYC)."]}}